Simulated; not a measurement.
{"formula": "CaScPd", "space_group": "P4/nmm", "property": "Bader charges", "method": {"name": "r²SCAN, with Bader's analysis of the density", "program": "our DFT code", "known_error": "In our tests on over 100 crystals, our DFT code's and VASP's mean charges of an element differed by 0.01 e in the median, and by about 0.3 e at most, in perchlorates, where our DFT code's match a calculation with all the electrons."}, "notes": ["A Bader charge is not an oxidation state: in a salt it's usually smaller, and in an alloy it also counts how the atoms share the space.", "Our own script averages the atoms' charges, and gives any maximum of the density on a bond between two like atoms of a non-metal or metalloid to those atoms.", "Electrons between the atoms, as in an electride, count as an atom's unless the density has a maximum there."], "values": {"mean_charges_e": {"Ca": 1.31, "Sc": 1.36, "Pd": -2.68}, "mean_basin_volumes_Å3": {"Ca": 17.2, "Sc": 13.4, "Pd": 44.6}}, "structure": {"origin_choice": 2, "cell": {"a": 4.479, "c": 7.505}, "sites": [["Ca", "2c", 0.25, 0.25, 0.3655], ["Sc", "2a", 0.75, 0.25, 0], ["Pd", "2c", 0.25, 0.25, 0.7924]], "relaxed_in": "r²SCAN", "starting_structure": "a calculated one from the Alexandria database"}, "ground_state": {"method": "r²SCAN", "program": "our DFT code", "energy_above_hull_meV_per_atom": 40, "magnetic_order": "none"}, "run_times": {"this_property": ["Our DFT code, r²SCAN single point with Bader charges (6 atoms, 576 k-points): 16 s on 4 vCPUs (AMD EPYC)."]}}